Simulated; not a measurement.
{"formula": "VPtB", "space_group": "Cmcm", "property": "relaxed structure and formation energy", "method": {"name": "r²SCAN", "program": "dft", "known_error": "On alloys and other crystals with few anions or none in our tests, it missed measured formation enthalpies by 0.05 eV per atom and volumes by 1.5% on average. Its competing phases and elements may have used any of our builds. Put on one zero, their energies agreed within 0.13 meV per atom in nine of ten, but about one magnetic run in fifty ended in another state."}, "notes": ["A learned potential took the relaxation's first steps, and DFT finished it. No distortion of lower symmetry was looked for, except any that an order of spins or orbitals brings, so the crystal may be unstable against one.", "The values with spin–orbit coupling rest on a further run, with no atom moved. All the others leave it out.", "The hull is built from a list of measured and predicted phases of these elements, in the same method. Most of those were relaxed by a learned potential and then loosely by DFT, which in a few left the potential's cell as it was.", "In our tests the cohesive energies of 22 transition metals missed by 0.4 eV per atom on average, and a compound carries its elements' errors in proportion.", "The states at the Fermi level are averaged over about 0.1 eV.", "The formation energy is relative to bcc V, fcc Pt and α-rhombohedral B.", "Our list of phases has no other structure of this formula, so none was compared."], "values": {"formation_energy_eV_per_atom": -0.668, "energy_above_hull_meV_per_atom": 38, "cohesive_energy_eV_per_atom": 6.18, "band_gap_eV": 0.0, "states_at_fermi_level_per_eV_per_atom": 0.58, "unenhanced_sommerfeld_coefficient_mJ_per_K2_per_mol_of_atoms": 1.36, "density_g_per_cm3": 12.7, "volume_Å3_per_atom": 11.19, "magnetic_order": "none", "formation_energy_with_spin_orbit_eV_per_atom": -0.661, "band_gap_with_spin_orbit_eV": 0.0, "states_at_fermi_level_with_spin_orbit_per_eV_per_atom": 0.57, "dimensions_of_bonding": 3, "is_polar": false, "nearest_neighbours_Å": {"B–B": 1.72, "V–B": 2.24, "Pt–B": 2.28}, "neighbours": {"V": "6 B (2 at 2.24 and 4 at 2.25 Å), 4 Pt at 2.65 Å and 6 V (2 at 2.74, 2 at 2.92 and 2 at 3.12 Å)", "Pt": "1 B at 2.28 Å, 4 V at 2.65 Å and 6 Pt (4 at 2.86 and 2 at 2.92 Å)", "B": "2 B at 1.72 Å (117° apart), 6 V (2 at 2.24 and 4 at 2.25 Å) and 1 Pt at 2.28 Å"}, "lowest_mixture_of_other_formulas": [{"formula": "V3B4", "space_group": "P-4m2", "share_of_atoms": 0.549, "formation_energy_eV_per_atom": -0.882, "structure_is_from": "our own calculations"}, {"formula": "VPt3", "space_group": "Pm-3m", "share_of_atoms": 0.392, "formation_energy_eV_per_atom": -0.524, "structure_is_from": "the Materials Project"}, {"formula": "Pt2B", "space_group": "Pnnm", "share_of_atoms": 0.059, "formation_energy_eV_per_atom": -0.285, "structure_is_by_analogy": true}], "energy_above_that_mixture_meV_per_atom": 38}, "structure": {"cell": {"a": 3.122, "b": 14.714, "c": 2.924}, "sites": [["V", "4c", 0, 0.0786, 0.25], ["Pt", "4c", 0, 0.3146, 0.25], ["B", "4c", 0, 0.4693, 0.25]], "relaxed_in": "r²SCAN", "before_relaxation": {"source": "a calculated one, made by putting other elements into a structure from the Materials Project or the Crystallography Open Database and relaxing it with the learned potential PET-OMat", "space_group": "Cmcm", "cell": {"a": 3.204, "b": 14.44, "c": 2.955}, "sites": [["V", "4c", 0, 0.0777, 0.25], ["Pt", "4c", 0, 0.3133, 0.25], ["B", "4c", 0, 0.4686, 0.25]]}}, "notes_on_the_results": {"notes": ["No lower state came from starting with parallel or opposed spins."]}, "run_times": {"relaxation_and_ground_state": ["The learned potential PET-OMat, first guess at the structure, which DFT may not use (6 atoms): 10 s on 4 vCPUs (Intel Xeon).", "r²SCAN single point, 7 runs (6 atoms): from 6 s (480 k-points, light settings) to 14 s (1,280 k-points) on 4 vCPUs (AMD EPYC), summing to 72 s.", "r²SCAN single point, 4 runs (12 atoms, 240 k-points, spin-polarised, light settings): 9 to 15 s each on 16 vCPUs (AMD EPYC), summing to 45 s.", "r²SCAN relaxation (6 atoms, 576 k-points, 7 steps): 22 s on 4 vCPUs (AMD EPYC).", "r²SCAN single point with band energies (6 atoms, 640 k-points, bands at 484 k-points): 8 s on 16 vCPUs (AMD EPYC).", "r²SCAN single point with density of states (6 atoms, 324 k-points, 2,592-point k-mesh for the density of states): 14 s on 4 vCPUs (AMD EPYC).", "r²SCAN+SOC single point with density of states (6 atoms, 324 k-points, 2,592-point k-mesh for the density of states): 17 s on 16 vCPUs (AMD EPYC).", "Together these used 27 vCPU-minutes."]}}